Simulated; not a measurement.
{"material": "amorphous Si₅₀La₂₁B₁₉Ge₁₀ oxide", "nominal_atomic_percent": {"B": 6.79, "Ge": 3.57, "La": 7.5, "O": 64.29, "Si": 17.86}, "how_its_cells_were_made": "The learned potential PET-MAD-S 1.6 cooled 6 melts of about 98 atoms (starting temperature 4100 to 4500 K) at 110 to 120 K/ps, with its pressure corrected to DFT's, to 45% of their starting temperature, and then to 300 K in a few ps. VASP, in r²SCAN+rVV10 without spin, then relaxed each glass's atoms and volume at 0 K. Springs kept the hot anions from pairing. So fast a quench leaves more disorder than a real glass has, and the composition may really crystallise or unmix.", "cell": "Number 4 of 6. One cell's values scatter about the glass's.", "atoms_in_the_cell": {"B": 7, "Ge": 3, "La": 7, "O": 63, "Si": 18}, "structure": {"method": "A learned potential's quench, last relaxed in r²SCAN+rVV10 by our DFT code.", "cubic_cell_side_angstrom": 11.062, "positions_angstrom": {"B": [[4.62, 8.85, 0.33], [7.98, 5.08, 1.56], [9.7, 10.62, 4.38], [0.35, 3.26, 6.98], [3.07, 7.13, 3.64], [4.13, 10.49, 9.42], [8.44, 9.47, 8.77]], "Ge": [[7.16, 2.69, 7.69], [7.24, 8.62, 0.04], [3.12, 6.9, 0.01]], "La": [[4.29, 10.35, 5.61], [1.46, 1.71, 4.23], [5.64, 4.86, 10.05], [8.94, 7.97, 5.69], [4.45, 3.99, 2.26], [5.57, 8.07, 8.11], [1.53, 10.9, 0.69]], "O": [[7.59, 7.01, 10.35], [5.92, 3.12, 6.52], [6.59, 9.82, 6.59], [8.39, 3.8, 7.06], [10.23, 7.13, 9.95], [1.98, 10.54, 4.91], [2.72, 8.19, 4.42], [10.81, 3.62, 10.86], [0.83, 9.15, 2.93], [10.38, 8.35, 1.08], [9.39, 9.53, 3.52], [8.31, 2.82, 4.52], [7.03, 7.42, 4.46], [7.71, 1.07, 7.35], [8.11, 0.89, 10.95], [8.32, 4.92, 2.88], [5.73, 8.22, 0.81], [8.97, 10.48, 5.6], [10.59, 3.1, 5.88], [9.0, 4.84, 9.47], [6.84, 0.7, 4.93], [3.55, 1.57, 2.18], [0.03, 3.86, 8.15], [1.39, 6.74, 0.13], [10.73, 0.55, 10.86], [7.25, 9.48, 9.57], [9.37, 5.26, 5.11], [9.04, 5.69, 0.87], [1.58, 2.75, 6.73], [1.76, 4.32, 1.32], [1.02, 9.2, 10.32], [7.96, 9.7, 1.2], [4.05, 5.68, 0.81], [1.92, 2.27, 10.63], [3.58, 1.6, 5.86], [9.94, 7.1, 3.33], [3.68, 4.27, 6.63], [4.78, 9.59, 10.25], [0.17, 8.51, 5.39], [2.08, 6.42, 2.98], [9.45, 2.13, 9.14], [3.39, 8.53, 0.82], [4.39, 6.78, 3.53], [8.55, 8.45, 7.9], [5.8, 5.59, 7.71], [10.54, 0.52, 4.14], [4.87, 7.78, 5.96], [3.56, 2.5, 8.49], [4.39, 3.04, 10.96], [4.77, 10.63, 3.43], [4.14, 10.23, 8.12], [5.89, 2.15, 3.14], [0.76, 1.97, 1.88], [6.64, 3.0, 9.25], [5.6, 5.29, 5.08], [3.55, 0.48, 10.13], [4.0, 6.94, 9.56], [9.3, 10.51, 8.96], [2.46, 3.93, 3.75], [8.1, 0.96, 2.58], [11.03, 4.73, 3.16], [6.79, 4.7, 1.09], [5.9, 0.4, 1.22]], "Si": [[9.67, 5.52, 3.51], [9.09, 3.72, 5.63], [9.42, 0.72, 9.99], [9.03, 6.17, 10.39], [7.34, 1.73, 3.8], [1.36, 9.11, 4.53], [0.98, 3.02, 0.69], [7.54, 11.03, 6.19], [3.21, 2.74, 6.92], [1.55, 4.88, 2.84], [5.28, 4.62, 6.52], [7.52, 0.24, 1.22], [4.94, 0.83, 2.49], [5.54, 6.92, 4.75], [3.45, 2.13, 10.06], [0.29, 7.91, 10.85], [10.08, 3.6, 9.41], [10.39, 8.54, 2.68]]}}, "density": {"method": "The volume that VASP's r²SCAN+rVV10 gave after the learned potential's quench.", "known_error": "It was 4% from the measured density (root mean square) in 45 oxide glasses and dense films.", "g_per_cm3": 3.41}, "thermal_conductivity": {"method": "Calculated by the harmonic theory of Allen and Feldman, in r²SCAN+rVV10 without spin, by our plane-wave PAW DFT code. That relaxed the cell's atoms again at its volume, to 0.003 eV/Å, and found its force constants by perturbation theory, at 500 eV and Γ. They were interpolated to 4×4×4 wavevectors, with the long-ranged forces of the Born charges. A mode's diffusivity sums its couplings to the others by the heat flux, and we gave that sum's delta function a Gaussian's standard deviation of 1.4 meV, which is four spacings of the lower half of the modes. The modes have Bose–Einstein statistics, and the structure is frozen at every temperature. Anharmonicity, the long free paths of sound waves, any electrons' heat and a film's interfaces are left out.", "known_error": "It usually reads low, and it failed its check on films. For about 55 bulk oxide glasses at room temperature, it gave a median 0.8 of the measured value, and 0.65 to 1.1 for eight in ten. About a quarter of those were measured as diffusivities, which we multiplied by our own heat capacities. For 19 oxide and nitride films the median was 0.8 too, but that range was 0.5 to 1.6, and it predicted the changes between one laboratory's films no better than assuming none. In–Zn and In–Ga–Zn oxides read 0.45 to 0.75, and no oxide of Hf or Zr could be checked. Other temperatures are nearly unchecked, and the cold values can be much lower still, as Si₃N₄'s was at 100 K.", "at_300_k_w_per_m_k": 0.618, "along_x_y_and_z_at_300_k_w_per_m_k": [0.657, 0.625, 0.573], "by_temperature_w_per_m_k": {"100 K": 0.348, "150 K": 0.456, "200 K": 0.528, "250 K": 0.579, "300 K": 0.618, "400 K": 0.673, "500 K": 0.708, "600 K": 0.732}}, "dielectric_response": {"method": "Perturbation theory in r²SCAN+rVV10 by our DFT code, on a shifted 2×2×2 mesh, with the ions' part from the harmonic modes at Γ. One soft mode can dominate that part in a cell.", "known_error": "These weren't themselves checked against measurements. In 356 oxide cells both constants were a median 2% above those of a method in VASP, whose static constant erred by about 25% against measured oxides. That one was 1.6 to 1.8 times too high for five of nine films with much La or Zr, and only 0.4 to 0.6 of the four highest measured constants, those of Nb₂O₅, SrTa₂O₆, LaLuO₃ and a bismuth borate.", "electronic_dielectric_constant": 2.71, "static_dielectric_constant": 7.59, "mean_born_charges_e": {"B": 2.28, "Ge": 3.25, "La": 3.94, "O": -1.8, "Si": 3.33}}, "run_times": ["r²SCAN+rVV10 relaxation, perturbation theory with a field and Allen–Feldman sums in our DFT code (98 atoms): 440 s on 16 vCPUs (AMD EPYC)."]}